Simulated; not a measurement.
{"formula": "KNpO2(NO3)3", "space_group": "C2/c", "property": "electronic permittivity and Born charges", "method": {"name": "HSE06 perturbation theory, with the ions held, on the structure from r²SCAN, in its magnetic order", "program": "dft", "known_error": "In our tests of HSE06 on 15 magnetic insulators, beside four in which it gave no value or didn't finish, the electronic permittivity was typically 6% from the measured one, and no crystal's mean error was much over 10%, except in two compounds of Eu, whose values were 20 and 51% too high."}, "notes": ["The indices and the reflectance, at normal incidence, hold well below the gap and above the vibrations, and the polarisability is by Clausius and Mossotti's relation. A single permittivity is a mean over directions, and the single index and the reflectance follow from the mean electronic permittivity. The principal indices are listed lowest first, and the birefringence is their spread.", "Tensors have x along a and y in the plane of a and b, and a Born tensor is that of the atom at its site's listed position, with a row for each direction of the field. An element's sites are numbered in the structure's order.", "The structure's stability wasn't tested in HSE06.", "The values leave out spin–orbit coupling.", "The remaining notes are on the crystal's structure and ground state.", "A partly filled 5f shell has several states in r²SCAN, and a calculation can end in one that is up to 0.1 eV per atom above the lowest, with another gap and another ranking of the magnetic orders. An order of the 5f electrons can distort a crystal far more here than it really does: in our tests it strained a cubic one by 3.5%.", "The ground state's moments on neptunium are the spins alone, without the orbital moments that spin–orbit coupling brings. The real moments on neptunium, and their order, may be quite different, or they may vanish.", "r²SCAN puts the filled 5f levels of neptunium too high and the empty ones too low, so the real gap may be much wider than r²SCAN's, as it was by 1.5 to 2 eV in our tests of three dioxides.", "With spin–orbit coupling a gap in r²SCAN is usually too narrow, so it needn't be nearer the real one than the gap without.", "r²SCAN can choose the wrong magnetic order, or give one to a crystal that really has none."], "caution": "Some of these results are doubtful; see the notes after them.", "structure": {"cell": {"a": 13.431, "b": 9.708, "c": 7.799, "beta": 115.88}, "sites": [["K", "4c", 0.25, 0.25, 0], ["Np", "4e", 0, 0.2303, 0.25], ["N", "4e", 0, 0.527, 0.25], ["N", "8f", 0.1651, 0.0779, 0.5702], ["O", "4e", 0, 0.6517, 0.25], ["O", "8f", 0.0684, 0.4568, 0.3899], ["O", "8f", 0.0962, 0.2312, 0.1553], ["O", "8f", 0.0983, 0.0191, 0.4166], ["O", "8f", 0.1499, 0.2066, 0.5799], ["O", "8f", 0.238, 0.0155, 0.6981]], "relaxed_in": "r²SCAN", "starting_structure": "a calculated one from the Materials Project"}, "values": {"electronic_permittivity": 2.42, "refractive_index": 1.55, "principal_refractive_indices": [1.444, 1.605, 1.609], "birefringence": 0.165, "reflectance_below_the_gap": 0.047, "electronic_polarisability_Å3_per_formula_unit": 17.5, "electronic_permittivity_tensor": [[2.19, 0, 0.2], [0, 2.59, 0], [0.2, 0, 2.47]], "born_charges_e": [{"site": "K", "mean": 1.33, "tensor": [[1.4, 0.14, -0.12], [-0.03, 1.31, -0.11], [-0.12, 0.15, 1.3]]}, {"site": "Np", "mean": 4.0, "tensor": [[4.59, 0, -0.31], [0, 3.79, 0], [-0.22, 0, 3.62]]}, {"site": "N1", "mean": 2.01, "tensor": [[0.64, 0, 0.75], [0, 3.37, 0], [0.77, 0, 2.04]]}, {"site": "N2", "mean": 1.97, "tensor": [[0.88, -0.32, 1.14], [-0.56, 2.48, -0.29], [1.11, -0.3, 2.54]]}, {"site": "O1", "mean": -1.01, "tensor": [[-0.38, 0, -0.05], [0, -2.12, 0], [-0.08, 0, -0.54]]}, {"site": "O2", "mean": -1.04, "tensor": [[-0.44, 0.15, -0.36], [0.17, -1.6, 0.25], [-0.4, 0.32, -1.06]]}, {"site": "O3", "mean": -1.03, "tensor": [[-1.89, -0.03, 0.59], [0.03, -0.51, 0], [0.56, -0.01, -0.68]]}, {"site": "O4", "mean": -1.05, "tensor": [[-0.53, 0.04, -0.59], [0.12, -1.04, -0.03], [-0.51, 0, -1.57]]}, {"site": "O5", "mean": -1.02, "tensor": [[-0.46, 0.24, -0.36], [0.35, -1.55, 0.19], [-0.34, 0.19, -1.07]]}, {"site": "O6", "mean": -1.0, "tensor": [[-0.68, 0.31, -0.55], [0.4, -0.96, 0.58], [-0.6, 0.58, -1.36]]}]}, "ground_state": {"method": "r²SCAN", "program": "dft", "energy_above_hull_meV_per_atom": 0, "magnetic_order": "ferromagnetic", "kind_of_order_is_decided_in_this_method": false}, "notes_on_the_results": {"notes": ["Where the gap without exact exchange is narrow or closed, as it is here, HSE06's electronic permittivity can be far off.", "The remaining notes are on the crystal's structure and ground state.", "The crystal's relaxation began in space group R-3c with 32 atoms in the primitive cell, and didn't keep that symmetry.", "The magnetic order is undecided, since the lowest states are too close to rank with confidence."]}, "run_times": {"this_property": ["HSE06 single point (32 atoms, 24 k-points, spin-polarised): 9.2 min on 16 vCPUs (AMD EPYC).", "HSE06 DFPT permittivity and Born charges with their ground state (32 atoms, 24 k-points, spin-polarised): 47 min on 32 vCPUs (AMD EPYC).", "Together these used 28 vCPU-hours."]}}